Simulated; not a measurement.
{"formula": "Ta5AuS", "space_group": "F-43m", "property": "Raman spectrum", "method": {"name": "harmonic modes at Γ, from force constants by perturbation theory in r²SCAN", "program": "The DFT code, with our own scripts for the modes and their symmetries", "known_error": "In our tests on 8 metals, half of 23 measured Raman lines were met within 2.1%, but three were 13 to 15% off."}, "notes": ["Only a few kinds of bond are examined in naming a mode's motion, so it may also stretch others.", "The lines' areas aren't calculated.", "The k-points can move a metal's low modes far: in our tests a denser mesh raised one by half in one metal, and made a large imaginary one real in another.", "The values leave out spin–orbit coupling."], "caution": "Some of these results are doubtful; see the notes after them.", "values": {"lines_allowed_by_symmetry": 25, "strongest_line_cm-1": null, "strongest_line_percent_of_area": null, "strongest_line_efficiency_1e-9_per_cm_per_sr": null, "total_efficiency_1e-9_per_cm_per_sr": null, "lines": [{"frequency_cm-1": 79, "symmetry": "A1", "kinetic_energy_and_motion": "Ta 96%"}, {"frequency_cm-1": 80, "symmetry": "T2", "kinetic_energy_and_motion": "Ta 70%, Au 16%"}, {"frequency_cm-1": 87, "symmetry": "T2", "kinetic_energy_and_motion": "Au 50%, Ta 48%"}, {"frequency_cm-1": 89, "symmetry": "E", "kinetic_energy_and_motion": "Ta 96%"}, {"frequency_cm-1": 92, "symmetry": "T2", "kinetic_energy_and_motion": "Ta 98%"}, {"frequency_cm-1": 94, "symmetry": "E", "kinetic_energy_and_motion": "Ta 58%, Au 42%"}, {"frequency_cm-1": 95, "symmetry": "A1", "kinetic_energy_and_motion": "Au 80%, Ta 19%"}, {"frequency_cm-1": 103, "symmetry": "T2", "kinetic_energy_and_motion": "Ta 73%, Au 26%"}, {"frequency_cm-1": 123, "symmetry": "E", "kinetic_energy_and_motion": "Ta 95%"}, {"frequency_cm-1": 124, "symmetry": "T2", "kinetic_energy_and_motion": "Ta 76%, Au 22%"}, {"frequency_cm-1": 134, "symmetry": "A1", "kinetic_energy_and_motion": "Ta 95%"}, {"frequency_cm-1": 148, "symmetry": "T2", "kinetic_energy_and_motion": "Ta 81%, Au 19%"}, {"frequency_cm-1": 151, "symmetry": "T2", "kinetic_energy_and_motion": "Ta 83%, Au 17%"}, {"frequency_cm-1": 156, "symmetry": "E", "kinetic_energy_and_motion": "Au 50%, Ta 50%"}, {"frequency_cm-1": 158, "symmetry": "T2", "kinetic_energy_and_motion": "Ta 95%"}, {"frequency_cm-1": 162, "symmetry": "T2", "kinetic_energy_and_motion": "Ta 82%, Au 18%"}, {"frequency_cm-1": 165, "symmetry": "T2", "kinetic_energy_and_motion": "Ta 94%"}, {"frequency_cm-1": 172, "symmetry": "A1", "kinetic_energy_and_motion": "Ta 83%, Au 17%"}, {"frequency_cm-1": 203, "symmetry": "A1", "kinetic_energy_and_motion": "Ta 98%"}, {"frequency_cm-1": 206, "symmetry": "E", "kinetic_energy_and_motion": "Ta 99%"}, {"frequency_cm-1": 211, "symmetry": "T2", "kinetic_energy_and_motion": "Ta 95%"}, {"frequency_cm-1": 278, "symmetry": "T2", "kinetic_energy_and_motion": "S 82%, Ta 18%; stretches Ta–S"}, {"frequency_cm-1": 287, "symmetry": "A1", "kinetic_energy_and_motion": "S 91%; stretches Ta–S"}, {"frequency_cm-1": 337, "symmetry": "E", "kinetic_energy_and_motion": "S 97%; stretches Ta–S"}, {"frequency_cm-1": 340, "symmetry": "T2", "kinetic_energy_and_motion": "S 93%; stretches Ta–S"}], "optical_modes_by_where_symmetry_allows_them": {"Raman": "6A1 + 6E", "Raman and infrared": "13T2", "neither Raman nor infrared": "8T1"}}, "structure": {"cell": {"a": 12.551}, "sites": [["Ta", "16e", 0.0818, 0.0818, 0.0818], ["Ta", "16e", 0.8676, 0.8676, 0.8676], ["Ta", "24f", 0.2768, 0, 0], ["Ta", "24g", 0.0515, 0.25, 0.25], ["Au", "16e", 0.6495, 0.6495, 0.6495], ["S", "16e", 0.3808, 0.3808, 0.3808]], "relaxed_in": "r²SCAN", "starting_structure": "a calculated one from the Materials Project"}, "ground_state": {"method": "r²SCAN", "program": "dft", "energy_above_hull_meV_per_atom": 0, "magnetic_order": "none"}, "notes_on_the_results": {"notes": ["In r²SCAN the crystal has no gap, so any laser would be in resonance.", "A separate calculation of its harmonic spectrum, by frozen waves, found no imaginary mode at its own wavevectors."]}, "run_times": {"this_property": ["r²SCAN DFPT Γ-point phonons with their ground state (28 atoms, 6×6×6 k-mesh): 90 min on 16 vCPUs (AMD EPYC)."]}}